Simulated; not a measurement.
{"formula": "KBaUCl6", "space_group": "P-31c", "property": "effective masses", "method": {"name": "r²SCAN+U without spin–orbit coupling or phonons, as the bare bands' conductivity masses, averaged over each edge's carriers at 300 K", "program": "The DFT code and BoltzTraP2 26.3.1"}, "notes": ["A carrier's mass is the harmonic mean over directions.", "The distance to the next band is the least at one k-point, among the states within 0.1 eV of the edge.", "A density-of-states mass is that of one band with both spins which would hold as many carriers.", "The moments are held in their order, which a real crystal may have lost at 300 K. Another order, even of nearly the same energy, can halve or double a heavy mass.", "Values are capped at 50 mₑ. A heavier mass is only rough, and the interpolation's noise can make it far too light.", "These masses can depend strongly on the U, and with the same U two codes differed by a quarter in one of our tests. Real carriers in such a crystal may hop as small polarons, which are left out.", "In reality an actinide's 5f bands are much changed by spin–orbit coupling and by correlation, which are left out, so the figures for any edge that is made of them are only a rough guide.", "The remaining notes are on the crystal's structure and ground state.", "The ground state's moments on uranium are the spins alone, without the orbital moments that spin–orbit coupling brings. The real moments on uranium, and their order, may be quite different, or they may vanish.", "In our tests on UO₂, CeO₂ and CeF₃, the gap in r²SCAN+U was about 1 to 3 eV too narrow (against the measured gaps in Chen and Kaltsoyannis, J. Phys. Chem. C 126, 11426, 2022; Lukens et al., Chemical Science, 2023; and Itoh et al., Journal of Luminescence, 2009).", "With spin–orbit coupling a gap in r²SCAN+U is usually too narrow, so it needn't be nearer the real one than the gap without.", "r²SCAN+U can choose the wrong magnetic order, or give one to a crystal that really has none."], "caution": "Some of these results are doubtful; see the notes after them.", "structure": {"cell": {"a": 7.757, "c": 12.423}, "sites": [["K", "2b", 0, 0, 0], ["Ba", "2c", "1/3", "2/3", 0.25], ["U", "2d", "2/3", "1/3", 0.25], ["Cl", "12i", 0.0294, 0.3699, 0.6283]], "relaxed_in": "r²SCAN+U (U = 1 eV on uranium)", "starting_structure": "a calculated one from the Alexandria database"}, "values": {"electron_mass_mₑ": 9.9, "electron_masses_by_direction_mₑ": {"in the ab plane": 10, "along c": 9.6}, "electron_density_of_states_mass_mₑ": 6.8, "effective_density_of_conduction_states_at_300_K_per_cm3": 4.4e+20, "conduction_bottom_at": "M", "distance_to_the_next_conduction_band_of_its_spin_eV": 0.0, "distance_to_the_conduction_bottom_of_the_other_spin_eV": 0.31, "hole_mass_mₑ": "over 50", "hole_masses_by_direction_mₑ": {"in the ab plane": "over 50", "along c": "over 50"}, "hole_density_of_states_mass_mₑ": 36, "effective_density_of_valence_states_at_300_K_per_cm3": 5.5e+21, "valence_top_at": "M", "distance_to_the_next_valence_band_of_its_spin_eV": 0.0, "distance_to_the_valence_top_of_the_other_spin_eV": "over 3"}, "ground_state": {"method": "r²SCAN+U", "program": "dft", "energy_above_hull_meV_per_atom": 79, "magnetic_order": "ferromagnetic", "kind_of_order_is_decided_in_this_method": false}, "notes_on_the_results": {"notes": ["Holes, whose edge lies at M: 510 mₑ in the ab plane and 2100 along c, with a harmonic mean of 680. Their density-of-states mass, that of one band with both spins which would hold as many carriers as all their valleys do, is 36.2 mₑ. Two bands of one spin meet at the edge, to within 5 meV. The other spin's edge lies about 3.23 eV lower.", "The remaining notes are on the crystal's structure and ground state.", "The magnetic order is undecided, since the lowest states are too close to rank with confidence. The spins lie 7.7 Å or more apart and hardly couple, so they would be paramagnetic at all but the lowest temperatures.", "The gap depends on the order: in r²SCAN+U and on the same k-points, another state, with opposed spins and no net moment, has a gap that is 0.05 eV wider."], "on_the_method": {"known_error": "We have no test on magnets or on bands as narrow as its electrons' and holes', whose masses depend strongly on the functional and the U, and whose real carriers often hop as small polarons."}}, "run_times": {"this_property": ["r²SCAN+U single point with band energies, 6 runs (18 atoms, 75 k-points, spin-polarised): from 24 s (bands at 1 k-point) to 4.4 min (bands at 320 k-points) on 16 vCPUs (Intel Xeon), summing to 12 min.", "BoltzTraP2, band interpolation and Boltzmann transport (18 atoms, 20 bands, 105 irreducible k-points): 6 s on 4 vCPUs (AMD EPYC).", "Together these used 3.3 vCPU-hours."]}}